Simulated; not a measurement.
{"material": "amorphous Y₀.₆Ho₀.₄O₁.₅ on 4H-SiC", "family": "amorphous insulators on GaN and silicon carbide", "design": {"channel": "4H-SiC", "host": "Y", "guest": "Ho", "share": 0.4, "nitrogen": 0}, "what": "one cell of amorphous Y₀.₆Ho₀.₄O₁.₅", "formula": "Ho16Y24O60", "method": "Quenched from the melt with the learned potential PET-MAD, which also gave the vibrations, and relaxed with its cell in r²SCAN (our DFT code). The gap with vibrations is from one snapshot, so its difference from the gap at rest is noisy. A gap is at Γ. It passes over one filled level for every 20 anions, and up to as many empty ones that are spread over fewer than ten atoms. The optical permittivity is from r²SCAN in VASP.", "check_against_measurements": {"summary": "Barriers for holes were compared with 18 photoemission values from three groups, mostly of simple oxides on GaN. A change of insulator within one group's values was 0.63 eV off, against 1.03 eV for predicting no change, but among the metal oxides alone it was hardly better than predicting no change. Barriers for electrons failed the same check (1.6 eV off, no better than no change), and oxynitrides, the interface's own dipole and the other properties are unchecked.", "properties": {"barrier for holes": {"bar": "missed, with an error in a change of 0.63 eV, where 0.5 was allowed and predicting no change gives 1.03", "least_change_taken_as_resolved": "0.65 eV"}}, "failed": {"barrier for electrons": "an error in a change of 1.63 eV, against a bar of 0.50 and 1.60 for predicting no change"}}, "known_limit": "Against 12 measured cases on GaN and SiC, ten of this method's conduction edges were within about 0.8 eV, as often high as low. MgO's was about 3 eV too low, and that of an oxide of Al and Ti 1.5 eV too high. So a change in the barrier for electrons between insulators was no better than predicting none. Where our DFT code holds a lanthanide's 4f shell in the core, it uses pslibrary's PAW files with an added f projector. That projector was set by agreement with VASP, so a repeat in VASP isn't wholly independent.", "caveats": ["The learned potential treated Ho as Y. DFT has Ho with its 4f shell in the core, so the edges leave out any 4f levels.", "By our own rule, a cell is partly crystallised if its cations' strongest Bragg peak is over half a perfect crystal's. Glassy ones have 0.15 to 0.4 of it, and some lie between.", "The hybrid's gaps of these glasses can miss those of real films by about 2 eV either way. Silica's is 9.9 eV against a measured 8.9 (Afanas'ev and Stesmans, 2000), and MgO's barriers on GaN are 2.3 eV for holes and 0.1 for electrons, against a measured 1.2 and 2.8 (Supardan and colleagues, 2019)."], "quench_ps": 13.8, "partly_crystallised": true, "density_g_cm3": 6.397, "optical_permittivity_zz": 3.824, "gap_ev": {"r2scan": 3.86, "hse06": 4.843, "dielectric_dependent_pbe0": 5.679, "dielectric_dependent_pbe0_with_vibrations": 5.379}, "cations": {"Ho": {"anions_around": 6.312, "median_bond_angstrom": 2.275}, "Y": {"anions_around": 6.208, "median_bond_angstrom": 2.284}}, "largest_force_left_ev_angstrom": 0.043, "structure_from_learned_potential": {"lattice_angstrom": [[11.521, 0.0, 0.0], [0.0, 11.521, 0.0], [0.0, 0.0, 11.521]], "sites_fractional": [["O", 0.7157, 0.6438, 0.6972], ["Ho", 0.5842, 0.9916, 0.2973], ["Y", 0.5182, 0.0947, 0.7509], ["Ho", 0.7513, 0.9922, 0.5226], ["O", 0.0899, 0.4205, 0.9177], ["O", 0.9019, 0.9123, 0.4013], ["O", 0.7061, 0.8564, 0.1793], ["Ho", 0.0442, 0.9991, 0.5125], ["Ho", 0.1951, 0.5832, 0.8588], ["Y", 0.1624, 0.241, 0.3562], ["O", 0.4399, 0.7404, 0.9554], ["O", 0.9568, 0.7752, 0.1112], ["Ho", 0.9244, 0.0929, 0.7888], ["Y", 0.4357, 0.3574, 0.9001], ["O", 0.1977, 0.7755, 0.8455], ["O", 0.0456, 0.2682, 0.1621], ["O", 0.0671, 0.1645, 0.8989], ["O", 0.4603, 0.8305, 0.1912], ["Y", 0.4058, 0.1954, 0.1583], ["O", 0.5308, 0.3163, 0.2594], ["Y", 0.3996, 0.6466, 0.1186], ["Ho", 0.0548, 0.8092, 0.7322], ["O", 0.2915, 0.5401, 0.5089], ["O", 0.48, 0.9797, 0.8962], ["O", 0.8323, 0.2407, 0.882], ["Y", 0.7568, 0.8344, 0.7799], ["O", 0.8742, 0.8595, 0.6308], ["Y", 0.9221, 0.2948, 0.5403], ["O", 0.2794, 0.6043, 0.2698], ["Ho", 0.646, 0.7072, 0.2864], ["O", 0.7887, 0.9974, 0.8874], ["O", 0.0798, 0.3291, 0.6499], ["Y", 0.7095, 0.5224, 0.5439], ["O", 0.3904, 0.9786, 0.6622], ["O", 0.6401, 0.944, 0.6742], ["O", 0.6783, 0.7471, 0.9389], ["O", 0.0371, 0.6402, 0.3576], ["Ho", 0.3672, 0.0963, 0.5072], ["O", 0.8059, 0.4, 0.6561], ["O", 0.5476, 0.4522, 0.7647], ["O", 0.5445, 0.4403, 0.4859], ["Y", 0.8915, 0.5601, 0.7476], ["Y", 0.5589, 0.6281, 0.8382], ["O", 0.7554, 0.5779, 0.1753], ["Y", 0.1124, 0.4941, 0.5579], ["O", 0.9223, 0.5516, 0.55], ["Ho", 0.9084, 0.5073, 0.3157], ["O", 0.3363, 0.2847, 0.4781], ["O", 0.4201, 0.0889, 0.3126], ["Ho", 0.5614, 0.8802, 0.0317], ["O", 0.996, 0.5095, 0.1382], ["O", 0.7883, 0.3536, 0.3979], ["Y", 0.6296, 0.4386, 0.1484], ["O", 0.4634, 0.7328, 0.7106], ["O", 0.99, 0.1615, 0.4058], ["O", 0.1598, 0.8278, 0.2714], ["O", 0.9013, 0.072, 0.1292], ["O", 0.0766, 0.6046, 0.7143], ["O", 0.3636, 0.8527, 0.4361], ["Ho", 0.611, 0.2553, 0.433], ["O", 0.5065, 0.4997, 0.0116], ["O", 0.0679, 0.9981, 0.7023], ["O", 0.2282, 0.589, 0.0465], ["O", 0.638, 0.8463, 0.4238], ["O", 0.2953, 0.2888, 0.0032], ["Y", 0.7222, 0.1353, 0.0092], ["Y", 0.5043, 0.8507, 0.5662], ["Y", 0.8681, 0.2102, 0.2669], ["Y", 0.881, 0.9072, 0.2148], ["O", 0.3032, 0.4509, 0.782], ["Ho", 0.104, 0.6753, 0.1779], ["Y", 0.4174, 0.3875, 0.6273], ["O", 0.5903, 0.2482, 0.636], ["Ho", 0.9201, 0.3674, 0.0004], ["O", 0.9117, 0.728, 0.8453], ["Ho", 0.3022, 0.9409, 0.27], ["O", 0.285, 0.3366, 0.2419], ["O", 0.2029, 0.0603, 0.4245], ["Ho", 0.8329, 0.6657, 0.0193], ["Y", 0.2303, 0.7179, 0.4248], ["O", 0.2463, 0.0801, 0.1527], ["Y", 0.3906, 0.458, 0.3532], ["O", 0.7743, 0.3009, 0.1191], ["O", 0.0465, 0.3887, 0.4061], ["O", 0.5202, 0.5689, 0.2498], ["O", 0.7316, 0.106, 0.3456], ["O", 0.8649, 0.125, 0.61], ["O", 0.5803, 0.2278, 0.9065], ["Y", 0.3628, 0.8544, 0.8164], ["O", 0.8129, 0.496, 0.9145], ["O", 0.0978, 0.8015, 0.5415], ["O", 0.3681, 0.2311, 0.7445], ["Y", 0.6929, 0.328, 0.779], ["Y", 0.1826, 0.2845, 0.8055], ["Ho", 0.1774, 0.4088, 0.1025], ["O", 0.574, 0.0676, 0.1166], ["Y", 0.921, 0.7366, 0.4835], ["O", 0.5583, 0.0652, 0.4872], ["O", 0.7727, 0.6332, 0.4024], ["Y", 0.0847, 0.1103, 0.0712]]}, "structure_after_r2scan": {"lattice_angstrom": [[11.424, 0.478, 0.015], [0.478, 11.433, -0.14], [0.015, -0.14, 11.415]], "sites_fractional": [["O", 0.7269, 0.6443, 0.6979], ["Ho", 0.5866, 0.9993, 0.3016], ["Y", 0.5143, 0.0948, 0.7602], ["Ho", 0.7517, 0.9945, 0.5284], ["O", 0.0684, 0.4315, 0.9024], ["O", 0.9032, 0.9071, 0.4123], ["O", 0.7045, 0.8589, 0.1848], ["Ho", 0.0486, 0.9973, 0.5126], ["Ho", 0.1736, 0.5853, 0.8587], ["Y", 0.1709, 0.2251, 0.3383], ["O", 0.4448, 0.7452, 0.9606], ["O", 0.9543, 0.7738, 0.1201], ["Ho", 0.9235, 0.089, 0.783], ["Y", 0.429, 0.3753, 0.9081], ["O", 0.2007, 0.7721, 0.8449], ["O", 0.0351, 0.2685, 0.1443], ["O", 0.0543, 0.1781, 0.8979], ["O", 0.4629, 0.8349, 0.1967], ["Y", 0.4047, 0.1913, 0.1534], ["O", 0.5295, 0.3141, 0.2593], ["Y", 0.3968, 0.6502, 0.1206], ["Ho", 0.0553, 0.8071, 0.7303], ["O", 0.2965, 0.542, 0.5126], ["O", 0.4678, 0.9843, 0.904], ["O", 0.8211, 0.2344, 0.8769], ["Y", 0.7617, 0.831, 0.7886], ["O", 0.8776, 0.8632, 0.6431], ["Y", 0.9283, 0.2959, 0.5322], ["O", 0.2806, 0.6051, 0.2713], ["Ho", 0.6424, 0.7142, 0.2861], ["O", 0.7986, 0.996, 0.8855], ["O", 0.0785, 0.3301, 0.6444], ["Y", 0.7115, 0.5238, 0.5387], ["O", 0.3935, 0.9803, 0.6646], ["O", 0.6427, 0.9498, 0.6803], ["O", 0.6868, 0.7507, 0.9472], ["O", 0.0425, 0.6325, 0.3661], ["Ho", 0.3686, 0.1169, 0.5239], ["O", 0.8016, 0.3943, 0.6541], ["O", 0.5349, 0.4594, 0.7708], ["O", 0.5448, 0.4415, 0.487], ["Y", 0.9021, 0.542, 0.7468], ["Y", 0.5746, 0.6298, 0.8466], ["O", 0.7539, 0.5784, 0.1776], ["Y", 0.1183, 0.483, 0.5388], ["O", 0.9198, 0.5296, 0.5405], ["Ho", 0.9094, 0.5092, 0.3137], ["O", 0.3254, 0.2993, 0.4724], ["O", 0.4128, 0.0944, 0.3147], ["Ho", 0.5585, 0.8811, 0.0384], ["O", 0.9942, 0.5201, 0.1359], ["O", 0.7852, 0.3577, 0.3905], ["Y", 0.6323, 0.4399, 0.1576], ["O", 0.4792, 0.7373, 0.7158], ["O", 0.9982, 0.1531, 0.392], ["O", 0.1628, 0.8327, 0.2744], ["O", 0.903, 0.0679, 0.1244], ["O", 0.0763, 0.6079, 0.6908], ["O", 0.375, 0.8357, 0.4383], ["Ho", 0.6154, 0.2583, 0.4343], ["O", 0.5078, 0.5027, 0.0207], ["O", 0.0775, 0.994, 0.7059], ["O", 0.228, 0.5789, 0.0446], ["O", 0.647, 0.8547, 0.4273], ["O", 0.2898, 0.2845, 0.9889], ["Y", 0.721, 0.1344, 0.0094], ["Y", 0.5124, 0.851, 0.5705], ["Y", 0.8693, 0.2118, 0.2622], ["Y", 0.8763, 0.9127, 0.2245], ["O", 0.291, 0.4491, 0.7847], ["Ho", 0.106, 0.6742, 0.1892], ["Y", 0.4133, 0.3974, 0.6261], ["O", 0.587, 0.2503, 0.6345], ["Ho", 0.9159, 0.3501, 0.9867], ["O", 0.9255, 0.7113, 0.8519], ["Ho", 0.3044, 0.9415, 0.2878], ["O", 0.2799, 0.3395, 0.2312], ["O", 0.2139, 0.057, 0.4405], ["Ho", 0.8449, 0.6554, 0.0273], ["Y", 0.2386, 0.7167, 0.4332], ["O", 0.2334, 0.09, 0.1711], ["Y", 0.3893, 0.4537, 0.3481], ["O", 0.7734, 0.2986, 0.1115], ["O", 0.0463, 0.3779, 0.39], ["O", 0.5202, 0.576, 0.2576], ["O", 0.7377, 0.1037, 0.3418], ["O", 0.8756, 0.1229, 0.6011], ["O", 0.5717, 0.2309, 0.905], ["Y", 0.3602, 0.8569, 0.8175], ["O", 0.8029, 0.4932, 0.9115], ["O", 0.0986, 0.8045, 0.5423], ["O", 0.3596, 0.2255, 0.7153], ["Y", 0.685, 0.3281, 0.7737], ["Y", 0.1818, 0.2825, 0.801], ["Ho", 0.1648, 0.4055, 0.0944], ["O", 0.5742, 0.0694, 0.1169], ["Y", 0.9212, 0.7322, 0.4939], ["O", 0.5593, 0.0754, 0.4866], ["O", 0.7743, 0.6386, 0.4042], ["Y", 0.0817, 0.0997, 0.0637]]}, "run_times": ["r²SCAN and HSE06 on the channel's crystal in our DFT code (8 atoms): 8 s on 16 vCPUs (Intel Xeon).", "melt, quench and vibrations of the glass with PET-MAD, 6 runs (100 atoms): 1,568 to 2,231 s each on 4 vCPUs (AMD EPYC).", "r²SCAN relaxation of the glass in our DFT code, 6 runs (100 atoms): 233 to 641 s each on 16 vCPUs (Intel Xeon).", "levels of the glass in our DFT code, once with HSE06 and twice with dielectric-dependent PBE0, 6 runs (100 atoms): 333 to 576 s each on 16 vCPUs (Intel Xeon).", "melt and quench of the insulator on the channel with PET-MAD, 10 runs (275 atoms): 631 to 1,515 s each on 16 vCPUs (AMD EPYC, Intel Xeon).", "r²SCAN relaxation of the stack in our DFT code, 10 runs (371 atoms): 283 to 717 s each on 16 vCPUs (Intel Xeon)."]}